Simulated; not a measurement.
{"material": "amorphous Al₅₀Ca₃₄B₁₆ oxynitride with 38% N", "nominal_atomic_percent": {"Al": 23.61, "B": 7.56, "Ca": 16.06, "N": 20.06, "O": 32.72}, "how_its_cells_were_made": "The learned potential PET-MAD-S 1.6 cooled 6 melts of about 100 atoms (starting temperature 3600 to 3900 K) at 99 to 110 K/ps, with its pressure corrected to DFT's, to 45% of their starting temperature, and then to 300 K in a few ps. VASP, in r²SCAN+rVV10 without spin, then relaxed each glass's atoms and volume at 0 K. Springs kept the hot anions from pairing. So fast a quench leaves more disorder than a real glass has, and the composition may really crystallise or unmix.", "caution": "Some of these results are doubtful; see the notes after them.", "cell": "Number 2 of 6. One cell's values scatter about the glass's.", "atoms_in_the_cell": {"Al": 23, "B": 7, "Ca": 16, "N": 20, "O": 31}, "structure": {"method": "A learned potential's quench, last relaxed in r²SCAN+rVV10 by our DFT code.", "cubic_cell_side_angstrom": 10.781, "positions_angstrom": {"Al": [[3.63, 0.0, 2.54], [1.6, 7.35, 8.94], [0.01, 1.5, 10.41], [10.06, 4.4, 2.72], [6.82, 7.75, 9.21], [8.98, 2.96, 8.42], [10.12, 4.3, 5.69], [2.59, 5.21, 2.92], [4.57, 0.28, 7.89], [3.48, 7.63, 0.93], [1.98, 6.61, 5.83], [3.93, 0.93, 4.87], [9.7, 9.09, 9.73], [6.93, 7.97, 5.74], [2.67, 2.57, 8.82], [1.76, 2.93, 6.01], [4.62, 2.48, 1.97], [5.58, 2.67, 9.76], [4.47, 7.9, 7.44], [0.47, 4.85, 7.86], [8.74, 6.85, 0.62], [4.07, 4.14, 4.66], [1.16, 9.64, 4.48]], "B": [[7.1, 1.87, 8.4], [8.49, 2.17, 3.11], [8.75, 6.32, 4.44], [2.01, 1.62, 0.73], [6.13, 7.46, 1.07], [6.53, 0.84, 3.14], [5.26, 5.28, 1.95]], "Ca": [[0.61, 4.41, 0.15], [4.02, 5.03, 7.65], [6.39, 10.49, 0.09], [9.45, 0.92, 5.58], [6.99, 4.48, 3.9], [8.54, 9.21, 3.05], [0.26, 7.21, 2.68], [6.36, 2.23, 6.0], [8.04, 3.79, 0.47], [7.21, 10.15, 7.48], [9.96, 8.04, 6.38], [1.22, 1.99, 3.28], [1.07, 9.61, 0.95], [1.25, 10.28, 7.92], [7.47, 5.44, 7.82], [3.79, 7.96, 3.93]], "N": [[7.1, 3.28, 8.89], [0.14, 2.7, 5.27], [4.29, 4.29, 2.62], [5.1, 1.06, 3.29], [9.69, 5.53, 1.37], [1.73, 2.25, 10.29], [9.5, 4.37, 7.41], [9.41, 2.71, 2.38], [7.48, 1.74, 3.92], [2.74, 10.5, 4.15], [8.17, 1.49, 7.47], [1.9, 3.71, 7.61], [9.75, 2.85, 10.02], [3.18, 2.58, 4.97], [5.95, 1.06, 8.83], [3.12, 1.49, 1.59], [3.01, 5.62, 4.7], [2.72, 7.28, 7.43], [9.23, 4.99, 4.27], [5.0, 6.67, 1.56]], "O": [[9.88, 8.3, 0.54], [6.53, 4.8, 1.81], [5.82, 2.32, 0.67], [5.18, 8.01, 5.78], [2.39, 8.04, 10.36], [7.83, 9.44, 5.31], [0.89, 5.79, 9.25], [0.22, 10.09, 5.94], [1.1, 4.28, 2.61], [3.6, 9.22, 1.75], [4.16, 3.43, 9.2], [5.53, 4.24, 5.66], [0.12, 9.56, 3.04], [7.95, 9.31, 9.48], [5.83, 8.24, 10.73], [5.48, 6.71, 8.36], [7.04, 10.71, 2.26], [7.62, 7.79, 7.39], [0.77, 1.02, 1.24], [2.37, 6.71, 2.02], [0.45, 5.82, 6.27], [7.9, 6.49, 9.88], [0.08, 8.35, 8.54], [4.95, 9.39, 8.22], [2.97, 0.93, 8.12], [7.44, 6.48, 4.93], [9.46, 7.44, 4.2], [1.53, 7.93, 4.74], [7.39, 7.58, 1.64], [5.0, 0.52, 6.2], [10.64, 10.61, 9.8]]}}, "density": {"method": "The volume that VASP's r²SCAN+rVV10 gave after the learned potential's quench.", "known_error": "It was 4% from the measured density (root mean square) in 45 oxide glasses and dense films.", "g_per_cm3": 2.8}, "thermal_conductivity": {"method": "Calculated by the harmonic theory of Allen and Feldman, in r²SCAN+rVV10 without spin, by our plane-wave PAW DFT code. That relaxed the cell's atoms again at its volume, to 0.003 eV/Å, and found its force constants by perturbation theory, at 500 eV and Γ. They were interpolated to 4×4×4 wavevectors, with the long-ranged forces of the Born charges. A mode's diffusivity sums its couplings to the others by the heat flux, and we gave that sum's delta function a Gaussian's standard deviation of 1.4 meV, which is four spacings of the lower half of the modes. The modes have Bose–Einstein statistics, and the structure is frozen at every temperature. Anharmonicity, the long free paths of sound waves, any electrons' heat and a film's interfaces are left out.", "known_error": "It usually reads low, and it failed its check on films. For about 55 bulk oxide glasses at room temperature, it gave a median 0.8 of the measured value, and 0.65 to 1.1 for eight in ten. About a quarter of those were measured as diffusivities, which we multiplied by our own heat capacities. For 19 oxide and nitride films the median was 0.8 too, but that range was 0.5 to 1.6, and it predicted the changes between one laboratory's films no better than assuming none. In–Zn and In–Ga–Zn oxides read 0.45 to 0.75, and no oxide of Hf or Zr could be checked. Other temperatures are nearly unchecked, and the cold values can be much lower still, as Si₃N₄'s was at 100 K.", "at_300_k_w_per_m_k": 1.01, "along_x_y_and_z_at_300_k_w_per_m_k": [1.03, 1.02, 0.983], "by_temperature_w_per_m_k": {"100 K": 0.492, "150 K": 0.705, "200 K": 0.847, "250 K": 0.944, "300 K": 1.01, "400 K": 1.09, "500 K": 1.14, "600 K": 1.17}}, "dielectric_response": {"method": "Perturbation theory in r²SCAN+rVV10 by our DFT code, on a shifted 2×2×2 mesh, with the ions' part from the harmonic modes at Γ. One soft mode can dominate that part in a cell.", "known_error": "These weren't themselves checked against measurements. In 356 oxide cells both constants were a median 2% above those of a method in VASP, whose static constant erred by about 25% against measured oxides. That one was 1.6 to 1.8 times too high for five of nine films with much La or Zr, and only 0.4 to 0.6 of the four highest measured constants, those of Nb₂O₅, SrTa₂O₆, LaLuO₃ and a bismuth borate.", "electronic_dielectric_constant": 3.32, "static_dielectric_constant": 9.9, "mean_born_charges_e": {"Al": 2.47, "B": 1.78, "Ca": 2.35, "N": -2.25, "O": -2.0}}, "notes_on_the_results": {"caution": ["In this cell, as last relaxed in r²SCAN+rVV10 by our DFT code, boron has only two neighbours within 2 Å at 1 of 7 sites. The learned potential's fast quench often leaves such atoms, which a real glass needn't have. In r²SCAN+rVV10, cells with them typically have a harmonic mode at 1,800 to 2,100 cm⁻¹, which cells without them lack."]}, "run_times": ["r²SCAN+rVV10 relaxation, perturbation theory with a field and Allen–Feldman sums in our DFT code (97 atoms): 513 s on 16 vCPUs (AMD EPYC)."]}